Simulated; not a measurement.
{"formula": "Rb2KAu3Bi2", "space_group": "R-3m", "property": "refractive index and optical absorption", "method": {"name": "r²SCAN with spin–orbit coupling, by independent particles, with the shift that would give HSE06's gap without the coupling, and without excitons, local fields or phonons", "program": "dft", "known_error": "In our tests it missed 15 measured gaps of compounds of Tl, Pb or Bi by 0.4 eV on average, mostly too low, and eight refractive indices were 4% too high."}, "notes": ["Each transition is smeared by 0.1 eV, which limits how well an onset is placed.", "The remaining notes are on the crystal's structure and ground state.", "Without spin–orbit coupling, the gap in r²SCAN+rVV10 of a compound of Pb, Bi or Po can be far wider than the real one, as it is in PbTe and Bi₂Te₃.", "With spin–orbit coupling a gap in r²SCAN+rVV10 is usually too narrow, so it needn't be nearer the real one than the gap without."], "values": {"refractive_index_at_long_wavelengths": 3.27, "electronic_permittivity": 10.7, "refractive_index_at_589_nm": 4.28, "refractive_index_at_589_nm_by_polarisation": {"across c": 4.13, "along c": 4.56}, "birefringence_at_long_wavelengths": 0.041, "birefringence_at_589_nm": 0.423, "abbe_number": null, "onset_of_direct_absorption_at_1_per_μm_eV": 1.3, "onset_above_band_gap_eV": 0.14, "onset_of_direct_absorption_at_10_per_μm_eV": 1.76, "direct_absorption_at_589_nm_per_μm": 36, "efficiency_of_an_ideal_solar_cell_0.5_μm_thick_by_direct_absorption_percent": 28.2}, "structure": {"cell": {"a": 6.372, "c": 22.131}, "sites": [["Rb", "6c", 0, 0, 0.4219], ["K", "3a", 0, 0, 0], ["Au", "9d", 0.5, 0, 0.5], ["Bi", "6c", 0, 0, 0.2598]], "relaxed_in": "r²SCAN+rVV10", "starting_structure": "a calculated one from the Open Quantum Materials Database"}, "ground_state": {"method": "r²SCAN+rVV10", "program": "dft", "energy_above_hull_meV_per_atom": 25, "magnetic_order": "none"}, "notes_on_the_results": {"notes": ["Every transition is moved up by 0.23 eV, which without the coupling would make the least direct gap 1.65 eV, as in HSE06. The coupling narrows r²SCAN's least direct gap by 0.39 eV, to 1.04 eV, which the shift makes 1.27 eV. It narrows r²SCAN's band gap by 0.18 eV, and the same change turns the 1.35 eV in HSE06 into 1.17 eV.", "Some polarisation reaches 1 per μm at 1.27 eV, and at 1.68 eV all of them do, a spread of 0.41 eV. By axis, it is first reached at 1.27 eV across c and 1.68 eV along c.", "Up to 8 eV, the mean ε₂, smoothed by 0.1 eV, has a peak of 18 at 2.6 eV.", "Light of 589 nm lies above the direct gap, so the index there is the real part of a complex one, which we haven't tested and which can change fast with the wavelength. The mean index doesn't rise from 656 nm to 486, where it is 4.66 and 3.66, so it has no Abbe number.", "Sunlight (AM1.5G) offers 41.7 mA/cm² above the band gap of 1.17 eV, of which a film 500 nm thick on a mirror, with no reflection at its front, absorbs 35.3 by direct transitions. With only the radiative loss of a perfect absorber with that gap, a film's efficiency would be 28.2%.", "Without the coupling, by the same functional and shift, absorption would reach 1 per μm at 1.65 eV, which is 0.30 eV above its band gap of 1.35 eV; the spread between polarisations would be 0.14 eV; at 589 nm the absorption would be 34 per μm and the index 4.73; a film's efficiency would be 22.4%."]}, "run_times": {"this_property": ["r²SCAN single point, 2 runs (8 atoms): 6 s (36 k-points) and 25 s (196 k-points) on 4 vCPUs (Intel Xeon).", "r²SCAN single point with band energies, 2 runs (8 atoms, 36 k-points): 14 s (bands at 35 k-points) and 22 s (bands at 49 k-points) on 4 vCPUs (Intel Xeon).", "HSE06 single point with band energies (8 atoms, 108 k-points, bands at 5 k-points): 70 s on 16 vCPUs (Intel Xeon).", "r²SCAN+SOC single point with band energies (8 atoms, 36 k-points, with a search for the band edges over many further k-points): 11 s on 16 vCPUs (Intel Xeon).", "r²SCAN+SOC single point with independent-particle optics (8 atoms, 196 k-points, 5,292-point k-mesh for the optics, 206 bands): 14 min on 16 vCPUs (Intel Xeon).", "r²SCAN single point with independent-particle optics (8 atoms, 196 k-points, 5,292-point k-mesh for the optics, 103 bands): 77 s on 16 vCPUs (Intel Xeon).", "r²SCAN single point with independent-particle optics (8 atoms, 108 k-points, 103 bands, k·p interpolation between the k-points): 63 s on 4 vCPUs (Intel Xeon).", "Together these used 4.5 vCPU-hours."]}}